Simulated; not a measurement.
{"formula": "Cr2Co5Ni4", "space_group": "C2/m", "property": "plasma frequency and Fermi velocity", "method": {"name": "r²SCAN", "program": "The DFT code and BoltzTraP2 26.3.1", "known_error": "In our tests on 28 metals, its plasma frequencies missed the measured ones by 13% in the median and were mostly too high, most of all in the magnets Fe and FeSn, at 1.7 and 2.6 times the measured."}, "notes": ["BoltzTraP2 interpolated the bands from 1217 irreducible k-points. The sums over the Fermi surface are at 300 K, without spin–orbit coupling. The plasma frequency is Drude's, unscreened. All electrons are taken to have one mean free path λ, which isn't calculated. Correlations that make electrons heavier are left out.", "These are the figures of the magnetic order that is given, and can change much with that order.", "The remaining notes are on the crystal's structure and ground state.", "r²SCAN puts the magnetic metals Cr, Fe and Co too low in energy beside many of their compounds, so one that has been made can seem unstable, most of all where that element is among its competing phases.", "A non-collinear magnetic order, of which none was calculated, may be lower.", "r²SCAN can give a metal moments that are too large, or that the real one lacks, and can choose the wrong order."], "caution": "The crystal's structure or ground state is in some doubt; see the notes after the results.", "values": {"plasma_frequency_eV": 2.66, "rms_fermi_velocity_1e5_m_per_s": 1.85, "resistivity_times_mean_free_path_1e-16_ohm_m2": 15.2, "lowest_plasma_frequency_eV": 2.41, "highest_plasma_frequency_eV": 2.98, "resistivity_times_mean_free_path_along_best_axis_1e-16_ohm_m2": 11.7, "resistivity_times_mean_free_path_along_worst_axis_1e-16_ohm_m2": 19.5, "spin_polarisation_of_current_percent": 31}, "structure": {"cell": {"a": 13.131, "b": 3.337, "c": 5.799, "beta": 105.75}, "sites": [["Cr", "4i", 0.09, 0, 0.4563], ["Co", "2a", 0, 0, 0], ["Co", "4i", 0.2694, 0, 0.355], ["Co", "4i", 0.3644, 0, 0.83], ["Ni", "4i", 0.1834, 0, 0.9099], ["Ni", "4i", 0.4523, 0, 0.2656]], "relaxed_in": "r²SCAN", "starting_structure": "a calculated one from the Alexandria database"}, "ground_state": {"method": "r²SCAN", "program": "dft", "energy_above_hull_meV_per_atom": 126, "magnetic_order": "ferrimagnetic"}, "notes_on_the_results": {"notes": ["The plasma frequency is 2.98 eV along b, 2.55 at 23° from [101] and 2.41 at 20° from [10−1], with a root mean square of 2.66.", "The resistivity times λ is 11.7 × 10⁻¹⁶ Ω m² along b, 16.5 at 29° from the normal to the ab plane and 19.5 at 8° from [10−1], with a harmonic mean of 15.2.", "The mean plasma frequency is 2.15 eV for the majority spin and 1.56 eV for the minority spin, which add in squares. In these sums the two spins have 0.28 and 0.60 states per eV and atom, with root-mean-square velocities of 2.68 and 1.31 × 10⁵ m/s. With one relaxation time, the current's spin polarisation is 31%, in favour of the majority spin.", "The remaining notes are on the crystal's structure and ground state.", "In its magnetic order, a distortion shifts atoms by up to 0.03 Å, which is averaged out in the structure that is given."]}, "run_times": {"this_property": ["r²SCAN single point with band energies, 9 runs (11 atoms, 864 k-points, spin-polarised): from 70 s (bands at 320 k-points) to 3.0 min (bands at 304 k-points) on 16 vCPUs, summing to 18 min.", "BoltzTraP2, band interpolation and Boltzmann transport, 3 runs (11 atoms, 17 bands): from 7 s (168 irreducible k-points) to 11 s (1,217 irreducible k-points) on 4 vCPUs (Intel Xeon), summing to 28 s.", "Together these used 4.8 vCPU-hours."]}}